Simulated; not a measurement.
{"formula": "Zr2Te3", "space_group": "P2_1/m", "property": "electric field gradients and quadrupole couplings", "method": {"name": "r²SCAN+rVV10", "program": "dft", "known_error": "In our tests on 74 crystals, 83 quadrupole couplings of various elements lay typically 10% from the measured ones, and within 25% four times in five, though small ones can be far off."}, "notes": ["The gradients are for atoms at rest. Vzz is the tensor's principal value of largest size. A coupling is the size of eQVzz/h, for the isotope's tabulated quadrupole moment Q (Stone, IAEA, INDC(NDS)-0833, 2021). A site's number counts its element's sites in the structure's order.", "Spin–orbit coupling is left out, which can move the gradients at and beside Te. In our tests it moved some heavy elements' by next to nothing, and Bi's in Bi₂Se₃ by over half."], "caution": "Some of these results are doubtful; see the notes after them.", "structure": {"cell": {"a": 7.273, "b": 4.012, "c": 10.116, "beta": 104.3}, "sites": [["Zr", "2e", 0.1332, 0.25, 0.1555], ["Zr", "2e", 0.2843, 0.25, 0.4944], ["Te", "2e", 0.5282, 0.25, 0.3117], ["Te", "2e", 0.7413, 0.25, 0.0074], ["Te", "2e", 0.9814, 0.25, 0.6622]], "relaxed_in": "r²SCAN+rVV10", "starting_structure": "a calculated one from the Alexandria database"}, "values": {"sites": {"Zr1": {"Vzz_1e21_V_per_m2": 5.29, "asymmetry": 0.58, "Vzz_axis": "along b", "isotope": "91Zr", "quadrupole_coupling_size_MHz": 22.5, "highest_NQR_line_MHz": 6.39}, "Zr2": {"Vzz_1e21_V_per_m2": -7.02, "asymmetry": 0.01, "Vzz_axis": "at 60° to its shortest bond (to Te)", "isotope": "91Zr", "quadrupole_coupling_size_MHz": 29.9, "highest_NQR_line_MHz": 8.96}, "Te1": {"Vzz_1e21_V_per_m2": 2.47, "asymmetry": 0.79}, "Te2": {"Vzz_1e21_V_per_m2": 3.73, "asymmetry": 0.7}, "Te3": {"Vzz_1e21_V_per_m2": -4.22, "asymmetry": 0.1}}}, "ground_state": {"method": "r²SCAN+rVV10", "program": "dft", "energy_above_hull_meV_per_atom": 4, "magnetic_order": "none"}, "notes_on_the_results": {"notes": ["At Te1, Te2 and Te3, a coarser mesh of k-points may change the gradient by up to a quarter, or by 0.04 × 10²¹ V/m² where it is small."]}, "run_times": {"this_property": ["r²SCAN+rVV10 single point with electric field gradients, 2 runs (10 atoms): 36 s (630 k-points) and 44 s (1,344 k-points) on 16 vCPUs (AMD EPYC)."]}}